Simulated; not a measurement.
{"formula": "Ta2Pt3Se8", "space_group": "Pbam", "property": "point defect", "of": {"defect": "Ti on Ta's site"}, "method": {"name": "r²SCAN supercell at one k-point, searched from several starting structures in PBEsol, corrected for its size, and set against HSE06's band edges", "program": "VASP 6.6.1, with our DFT code for the band edges and the permittivity, and pydefect 0.10.1 for the correction", "known_error": "Twenty-four acceptors' levels were 0.26 eV from measured ones on average, and mostly too deep; formation energies were 0.5 eV off for Schottky and Frenkel pairs, nearly all in halides, and a like calculation of neutral oxygen vacancies was 0.8 eV off."}, "notes": ["Charges from +1 to −1 were calculated, in a supercell of 78 atoms whose images lie 10.8 Å apart. There, at one mean-value k-point, away from Γ, VASP relaxed nine defect structures with PBEsol, and then, with r²SCAN, the best at each charge that the defect held. A relaxation stops, often at its first step in the second functional, once it is predicted to gain under 4 meV more in the first or 8 meV in the second, and that gain is counted. One that runs out of steps may have up to 50 meV left. The size correction (after Kumagai and Oba) uses a static permittivity of 11.7 to 18.6 by axis.", "Where Ti has a partly filled d or f shell, its levels are less sure, since r²SCAN misplaces such a shell. This method has missed carriers that trap themselves on low-spin Co in its oxides, so it may miss one on Pt here, and a level near a band edge may in truth be deeper."], "caution": "Some of these results are doubtful; see the notes after them.", "structure": {"cell": {"a": 11.07, "b": 15.297, "c": 3.587}, "sites": [["Pt", "2a", 0, 0, 0], ["Pt", "4g", 0.1441, 0.2778, 0], ["Ta", "4h", 0.2006, 0.8749, 0.5], ["Se", "4g", 0.0308, 0.8418, 0], ["Se", "4g", 0.2216, 0.9996, 0], ["Se", "4h", 0.0667, 0.3747, 0.5], ["Se", "4h", 0.2347, 0.7085, 0.5]], "relaxed_in": "r²SCAN", "starting_structure": "a calculated one from the Materials Project"}, "values": {"host_band_gap_eV": 1.17, "stable_charges": [0, -1], "transition_levels": [{"charges": "0/-1", "above_valence_band_eV": 0.13, "below_conduction_band_eV": 1.04, "kind": "probably a shallow acceptor"}], "formation_energy_with_fermi_level_at_valence_band_top_eV": {"0": 0.8, "-1": 0.93}, "formation_energy_with_fermi_level_in_mid_gap_eV": 0.34, "growth_for_these_energies": {"favours_the_defect": "most", "chemical_potentials_from_elements_at_0_K_eV": {"Ti": -2.82, "Ta": -2.18}, "in_equilibrium_with": ["solid PtSe₂ from the Materials Project", "solid TaPt₃ from the Materials Project", "solid TiSe₂ from the Materials Project"]}, "unpaired_electrons": {"0": 1, "-1": 0}}, "ground_state": {"method": "r²SCAN", "program": "our DFT code", "energy_above_hull_meV_per_atom": 0, "magnetic_order": "none"}, "notes_on_the_results": {"notes": ["Aligned by the mean electrostatic potential, HSE06's valence-band top lies 0.25 eV below r²SCAN's, and its conduction-band bottom 0.06 eV above r²SCAN's, whose gap is 0.86 eV with the supercell's settings. These values leave out spin–orbit coupling, which narrows the ground state's gap by 0.05 eV. Unless it is said below, a deep level stays put while those edges move, so its depth changes by that edge's shift.", "At a charge of 0 the hole has a wide orbital made of the band's own states, so that hole's energy is counted from the valence-band top, and moves with it from r²SCAN to HSE06.", "At a charge of −1, it has 6 Se at 2.54 to 2.63 Å and 2 Pt at 2.89 Å, where Ta had 6 Se at 2.57 to 2.65 Å and 2 Pt at 2.90 Å. At a charge of 0, with one unpaired electron and 35% of the atoms' spin on one Ti and five Pt, it has 6 Se at 2.55 to 2.64 Å and 2 Pt at 2.90 Å, where Ta had 6 Se at 2.57 to 2.65 Å and 2 Pt at 2.90 Å.", "With the Fermi level at the valence-band top, the formation energy is 0.83 eV at a charge of +1. By these runs that charge is never stable, and in a larger cell the defect may not keep it.", "With the Fermi level less than 0.24 eV below the conduction-band bottom its energy is below zero, so it would form until it had pushed the Fermi level back.", "The level (0/−1) is probably shallow, since nearly all of its depth is the correction for the cell's size. Only the nearest neighbours are listed, so longer bonds may be left out.", "The remaining notes are on the crystal's structure and ground state.", "At its size, the gap in r²SCAN is typically 20 to 40% too narrow, by our tests, and can be under half the real one."]}, "run_times": {"this_property": ["Our DFT code, r²SCAN single point (26 atoms, 20 k-points): 24 s on 4 vCPUs (AMD EPYC).", "Our DFT code, HSE06 single point with band energies (26 atoms, 24 k-points, bands at 2 k-points): 5.2 min on 32 vCPUs (AMD EPYC).", "Our DFT code, HSE06 single point (26 atoms, 24 k-points): 4.2 min on 32 vCPUs (AMD EPYC).", "Our DFT code, r²SCAN single point with band energies (26 atoms, 32 k-points, bands at 4 k-points): 42 s on 4 vCPUs (AMD EPYC).", "Our DFT code, r²SCAN DFPT Γ-point phonons, permittivity and Born charges with their ground state (26 atoms, 40 k-points, further k-points of its own for the field's response): 15 s on one H100 GPU.", "pydefect, finite-size charge corrections, 10 runs: 2 to 3 s each on 4 vCPUs (Intel Xeon), summing to 23 s.", "Its runs, timed or not, include those on the perfect crystal, and any on an element, but not those behind its hull of competing phases."]}}